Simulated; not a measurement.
{"formula": "Pu5Ir3", "space_group": "I4/mcm", "property": "plasma frequency and Fermi velocity", "method": {"name": "r²SCAN", "program": "The DFT code and BoltzTraP2 26.3.1", "known_error": "In our tests on 28 metals, its plasma frequencies missed the measured ones by 13% in the median and were mostly too high, most of all in the magnets Fe and FeSn, at 1.7 and 2.6 times the measured."}, "notes": ["BoltzTraP2 interpolated the bands from 539 irreducible k-points. The sums over the Fermi surface are at 300 K, without spin–orbit coupling. The plasma frequency is Drude's, unscreened. All electrons are taken to have one mean free path λ, which isn't calculated. Correlations that make electrons heavier are left out.", "In reality an actinide's 5f bands are much changed by spin–orbit coupling and by correlation, which are left out, so these figures are only a rough guide wherever those bands reach the Fermi level.", "These are the figures of the magnetic order that is given, and can change much with that order.", "The remaining notes are on the crystal's structure and ground state.", "A partly filled 5f shell has several states in r²SCAN, and a calculation can end in one that is up to 0.1 eV per atom above the lowest, with another gap and another ranking of the magnetic orders. In our tests, r²SCAN's volumes for metals with moments on plutonium ran from 6% too small to 10% too large.", "The ground state's moments on plutonium are the spins alone, without the orbital moments that spin–orbit coupling brings. The real moments on plutonium, and their order, may be quite different, and in many such metals they vanish.", "DFT can miss strong correlation in the 5f bands of plutonium, so the real states at the Fermi level may be quite different.", "r²SCAN can give a metal moments that are too large, or that the real one lacks, and can choose the wrong order."], "structure": {"cell": {"a": 10.912, "c": 6.025}, "sites": [["Pu", "4b", 0, 0.5, 0.25], ["Pu", "16k", 0.0865, 0.2173, 0], ["Ir", "4a", 0, 0, 0.25], ["Ir", "8h", 0.155, 0.655, 0]], "relaxed_in": "r²SCAN", "starting_structure": "a measured one from the Crystallography Open Database"}, "values": {"plasma_frequency_eV": 1.07, "rms_fermi_velocity_1e5_m_per_s": 0.79, "resistivity_times_mean_free_path_1e-16_ohm_m2": 37.8, "lowest_plasma_frequency_eV": 1.04, "highest_plasma_frequency_eV": 1.12, "resistivity_times_mean_free_path_along_best_axis_1e-16_ohm_m2": 33.4, "resistivity_times_mean_free_path_along_worst_axis_1e-16_ohm_m2": 40.5}, "ground_state": {"method": "r²SCAN", "program": "dft", "energy_above_hull_meV_per_atom": 0, "magnetic_order": "antiferromagnetic"}, "notes_on_the_results": {"notes": ["The plasma frequency is 1.04 eV in the ab plane and 1.12 along c, with a root mean square of 1.07. On their own k-mesh, these sums have 1.55 states per eV and atom at the Fermi level.", "The resistivity times λ is 40.5 × 10⁻¹⁶ Ω m² in the ab plane and 33.4 along c, with a harmonic mean of 37.8."]}, "run_times": {"this_property": ["r²SCAN single point with band energies, 21 runs (32 atoms, 160 k-points, spin-polarised): from 9.1 min (bands at 21 k-points) to 20 min (bands at 90 k-points) on 16 vCPUs, summing to 4.5 h.", "BoltzTraP2, band interpolation and Boltzmann transport, 5 runs (32 atoms, 66 bands): from 7 s (21 irreducible k-points) to 14 s (539 irreducible k-points) on 4 vCPUs (AMD EPYC), summing to 48 s.", "Together these used 72 vCPU-hours."]}}